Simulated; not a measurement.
{"material": "amorphous SiO₂/largely crystalline HfO₂ with an oxide layer of 50% Eu and 50% Zr", "family": "dipole layers between amorphous silica and largely crystalline hafnia", "design": {"dopant": "Zr", "codopant": "Eu", "share": 50}, "added_cations_1e14_per_cm2": {"Eu": 3.63, "Zr": 3.63}, "method": "Learned potentials made this structure. NEP89 quenched the two films, and PET-MAD relaxed them, and then, with every mass set to 25 u, melted the middle of the stack at 5000 K, held it at 3200 K for 4.5 ps, cooled it to 1400 K in 9 ps and then to 100 K, and relaxed it. r²SCAN in VASP at 420 eV (PAW, Γ point, dipole correction) then relaxed it for up to 12 steps, towards 0.12 eV/Å. Atoms tagged 0 stayed where the potentials put them, and those tagged 2 moved as one body. A threshold shift is the vacuum step of a blank, which is the same stack with a layer of HfO₂, less this stack's. The learned potential is poor for open 4f shells, so it melted Y in place of Eu, and only the DFT relaxation tells the two apart. There Eu is trivalent, with its 4f electrons held in the core, so their levels are left out of the gap. Our DFT code has no PAW file of Eu, Gd or Yb with 4f in the core, so VASP calculated these cells. The undoped ones are our DFT code's.", "check_against_measurements": "This method missed its check: for six elements, differences between mean shifts were 0.32 V off, where 0.25 was allowed and predicting no change gives 0.44. That supports a large change's direction, and not its size. The other quantities are unchecked. No measured shift was compared for Eu. No measured shift was compared for Zr.", "limits": "There is no silicon channel, gate metal or fixed charge, and the layer was put at the interface by hand. The potentials have no explicit long-range electrostatics. PET-MAD's energies favour large dipoles more than r²SCAN's do, so it probably exaggerates differences between layers. The slab's free faces can set its gap. The melt's height is fixed by an assumed volume for each oxide, which the added thickness mostly repeats.", "note": "This is one small glass. Its step scatters from glass to glass by 0.6 to 1.2 V, depending on the layer, so only the mean of many is a prediction. A state's shares are of its weight inside VASP's PAW spheres, and another division would give other shares.", "zero_of_the_shifts": "The blank only adds HfO₂ to HfO₂, which should shift nothing, yet its vacuum step lies 0.26 ± 0.05 V from that of the stack with no layer, for an unknown cause. So the zero of these shifts is unsure by about that much, and those from the blank were mostly more negative than the measured ones.", "threshold_shift_of_all_cells_V": {"mean": -0.274, "standard_error": 0.07, "cells": 127, "mean_from_the_stack_with_no_layer": -0.013}, "r2SCAN": {"vacuum_step_hafnia_less_silica_eV": -1.327, "slab_gap_eV": 4.533, "highest_filled_state_shares": {"O": 0.94, "Si": 0.0, "Hf": 0.01, "Zr": 0.03, "Eu": 0.01}, "lowest_empty_state_shares": {"O": 0.16, "Si": 0.0, "Hf": 0.71, "Zr": 0.09, "Eu": 0.04}, "threshold_shift_V": -0.3, "largest_force_left_eV_per_angstrom": 0.113, "dopants": {"Eu": {"effective_coordination_number": 4.52, "oxygen_bond_angstrom": 2.281, "share_of_its_oxygens_on_Si": 0.44, "share_of_its_oxygens_on_Hf": 0.44}, "Zr": {"effective_coordination_number": 5.08, "oxygen_bond_angstrom": 2.06, "share_of_its_oxygens_on_Si": 0.44, "share_of_its_oxygens_on_Hf": 0.38}}, "Si_O_Si_bridges": 41, "oxygens_on_one_Si": 14, "O_O_bonds": 0}, "structure_from_the_learned_potentials": {"cell_angstrom": [10.5, 10.5, 29.0], "elements": "O O O Si O Si Si Si O O O O O O Si O Si Si O O O O O O Si O Si O O Si Si Si O Si O O O Si Si O O O O O O O O Si O O O Si O Si O O O O O O Si O Si O Si O Si O Si O Si O O O O O O O Hf O O O O O O Hf Hf Hf O Hf O Hf O O Hf O O O O O O O O O O Hf O O Hf O O O O Hf O Hf Hf O O O O Hf O Hf O O Hf O O O Hf Hf O O Hf Hf Hf Hf O Hf Hf O O Hf Zr Zr O Eu O Eu O O O Eu O O O O O Zr O O Zr Eu O O", "tags": "1010001111111110011110001100010101011111001110111010111000000010011100001121121121221222111112221212112112221122111122222121122111112122222122211111111111111111111111", "positions_angstrom": [[6.566, 7.694, 11.093], [4.009, 0.845, 5.601], [3.485, 8.453, 13.619], [4.506, 9.771, 5.716], [3.148, 3.468, 6.068], [2.521, 4.906, 6.665], [3.566, 5.018, 9.625], [9.335, 2.934, 9.03], [4.345, 2.851, 12.929], [8.951, 3.851, 12.886], [9.217, 1.258, 12.622], [7.572, 9.873, 11.939], [2.172, 4.539, 10.291], [8.056, 10.427, 14.588], [4.985, 1.481, 12.376], [4.399, 2.02, 7.961], [7.486, 9.611, 5.907], [4.229, 2.235, 9.576], [1.849, 9.619, 11.815], [2.725, 1.984, 10.114], [1.621, 4.162, 16.102], [7.993, 0.663, 5.766], [10.472, 0.589, 6.15], [8.596, 8.468, 5.493], [7.277, 9.072, 10.598], [6.816, 5.384, 10.006], [9.773, 7.464, 6.049], [3.448, 8.718, 5.004], [9.188, 4.302, 8.178], [2.74, 9.865, 13.121], [3.411, 1.947, 6.663], [8.892, 6.235, 16.519], [0.634, 7.739, 5.159], [1.501, 3.047, 10.345], [2.069, 1.305, 7.322], [1.63, 7.055, 12.386], [9.591, 4.726, 16.464], [7.883, 0.458, 13.07], [2.51, 7.115, 13.737], [8.475, 2.866, 10.346], [2.666, 6.396, 5.956], [0.243, 10.16, 8.546], [8.606, 8.879, 9.677], [4.647, 3.788, 9.846], [0.712, 2.861, 11.707], [9.349, 5.873, 5.976], [6.11, 9.772, 9.668], [0.761, 8.357, 11.831], [0.408, 8.084, 10.263], [8.902, 1.745, 8.044], [5.213, 1.576, 10.735], [9.834, 4.478, 6.69], [4.295, 6.227, 10.408], [10.066, 2.632, 12.809], [0.444, 2.787, 9.188], [1.863, 9.152, 6.845], [10.144, 7.732, 7.626], [6.03, 9.548, 5.134], [9.42, 3.087, 5.884], [0.948, 4.583, 6.838], [9.185, 1.55, 6.444], [3.348, 5.159, 8.022], [5.868, 6.648, 10.062], [7.209, 9.273, 7.47], [2.166, 7.961, 5.73], [4.05, 0.273, 12.843], [10.08, 8.708, 8.992], [8.69, 2.616, 15.345], [1.078, 0.036, 7.206], [4.611, 9.432, 7.313], [5.838, 8.989, 8.268], [5.655, 7.423, 8.656], [8.614, 2.47, 18.159], [0.606, 2.664, 18.29], [1.682, 4.279, 23.943], [5.836, 0.817, 20.274], [8.352, 7.773, 20.064], [4.12, 0.77, 23.993], [9.859, 0.739, 18.585], [8.337, 4.329, 19.999], [1.717, 2.533, 21.986], [4.977, 0.576, 16.477], [1.68, 0.779, 23.939], [6.933, 7.774, 23.944], [0.593, 0.816, 20.257], [5.558, 4.273, 22.47], [0.31, 4.276, 22.468], [8.226, 6.022, 23.568], [0.566, 4.273, 20.316], [7.234, 2.511, 19.845], [6.262, 3.256, 15.314], [1.922, 6.014, 19.904], [0.5, 6.067, 18.434], [4.123, 4.272, 23.994], [5.558, 0.772, 22.471], [9.371, 0.775, 23.996], [3.111, 4.267, 20.066], [1.719, 9.524, 21.985], [5.734, 6.024, 18.411], [9.374, 4.274, 23.993], [8.593, 9.604, 18.266], [0.619, 9.48, 18.405], [9.69, 2.527, 22.178], [5.81, 9.434, 18.452], [3.412, 2.487, 18.296], [8.224, 9.522, 23.569], [9.694, 9.527, 22.18], [4.441, 2.522, 22.18], [7.22, 9.537, 19.873], [3.277, 9.65, 18.137], [6.968, 6.025, 21.984], [9.692, 6.025, 22.174], [4.314, 4.579, 16.349], [4.54, 4.223, 18.511], [5.837, 7.731, 20.353], [9.815, 4.31, 18.668], [8.223, 2.524, 23.57], [4.443, 9.521, 22.177], [6.969, 9.519, 21.987], [6.933, 4.276, 23.94], [1.682, 7.773, 23.937], [4.586, 0.78, 18.563], [1.719, 6.021, 21.981], [9.831, 7.905, 18.674], [0.585, 7.787, 20.349], [4.443, 6.022, 22.177], [0.307, 0.778, 22.47], [3.118, 0.76, 20.094], [3.095, 7.776, 19.955], [5.818, 4.214, 20.253], [2.008, 9.544, 19.864], [2.024, 2.524, 19.841], [9.374, 7.772, 23.99], [8.36, 0.801, 20.081], [0.31, 7.773, 22.465], [5.561, 7.771, 22.47], [2.974, 6.021, 23.566], [2.973, 2.524, 23.569], [4.123, 7.771, 23.994], [7.106, 6.068, 19.87], [2.974, 9.521, 23.568], [6.966, 2.522, 21.987], [6.93, 0.773, 23.94], [4.568, 7.749, 18.529], [4.758, 4.216, 14.335], [7.881, 4.282, 14.584], [4.116, 7.595, 16.566], [7.039, 1.501, 16.294], [10.177, 8.707, 12.963], [10.174, 9.431, 15.009], [0.511, 2.504, 14.113], [1.914, 10.245, 14.472], [7.803, 6.153, 15.364], [6.871, 3.781, 11.274], [6.53, 1.458, 12.957], [9.704, 7.647, 16.49], [3.172, 5.895, 18.261], [5.976, 2.469, 18.223], [8.449, 6.158, 18.121], [0.129, 2.725, 16.002], [3.381, 5.779, 14.089], [1.672, 7.326, 15.124], [2.645, 5.787, 16.279], [3.552, 9.53, 15.94], [6.339, 4.804, 13.265], [10.314, 0.741, 16.512]]}, "structure_after_r2SCAN": {"cell_angstrom": [10.5, 10.5, 29.0], "elements": "O O O Si O Si Si Si O O O O O O Si O Si Si O O O O O O Si O Si O O Si Si Si O Si O O O Si Si O O O O O O O O Si O O O Si O Si O O O O O O Si O Si O Si O Si O Si O Si O O O O O O O Hf O O O O O O Hf Hf Hf O Hf O Hf O O Hf O O O O O O O O O O Hf O O Hf O O O O Hf O Hf Hf O O O O Hf O Hf O O Hf O O O Hf Hf O O Hf Hf Hf Hf O Hf Hf O O Hf Zr Zr O Eu O Eu O O O Eu O O O O O Zr O O Zr Eu O O", "tags": "1010001111111110011110001100010101011111001110111010111000000010011100001121121121221222111112221212112112221122111122222121122111112122222122211111111111111111111111", "positions_angstrom": [[6.563, 7.719, 11.102], [4.009, 0.845, 5.601], [3.577, 8.381, 13.534], [4.506, 9.771, 5.716], [3.148, 3.468, 6.068], [2.521, 4.906, 6.665], [3.592, 5.024, 9.618], [9.376, 2.93, 9.022], [4.418, 2.805, 12.953], [9.039, 3.881, 12.88], [9.298, 1.268, 12.632], [7.639, 9.898, 11.899], [2.203, 4.538, 10.284], [8.128, 10.391, 14.552], [5.07, 1.458, 12.36], [4.399, 2.02, 7.961], [7.486, 9.611, 5.907], [4.265, 2.24, 9.572], [1.989, 9.538, 11.707], [2.769, 1.989, 10.12], [1.641, 4.211, 16.138], [7.993, 0.663, 5.766], [10.472, 0.589, 6.15], [8.596, 8.468, 5.493], [7.3, 9.076, 10.587], [6.859, 5.416, 9.998], [9.773, 7.464, 6.049], [3.448, 8.718, 5.004], [9.188, 4.302, 8.178], [2.854, 9.802, 13.026], [3.411, 1.947, 6.663], [8.949, 6.238, 16.512], [0.634, 7.739, 5.159], [1.535, 3.046, 10.318], [2.069, 1.305, 7.322], [1.676, 7.0, 12.35], [9.609, 4.711, 16.442], [7.964, 0.459, 13.048], [2.582, 7.064, 13.686], [8.558, 2.86, 10.361], [2.666, 6.396, 5.956], [0.243, 10.16, 8.546], [8.624, 8.85, 9.671], [4.678, 3.796, 9.829], [0.75, 2.852, 11.674], [9.349, 5.873, 5.976], [6.125, 9.779, 9.663], [0.852, 8.318, 11.758], [0.461, 8.042, 10.205], [8.902, 1.745, 8.044], [5.274, 1.599, 10.721], [9.834, 4.478, 6.69], [4.323, 6.223, 10.414], [10.14, 2.65, 12.811], [0.49, 2.794, 9.145], [1.863, 9.152, 6.845], [10.144, 7.732, 7.626], [6.03, 9.548, 5.134], [9.42, 3.087, 5.884], [0.948, 4.583, 6.838], [9.185, 1.55, 6.444], [3.348, 5.159, 8.022], [5.89, 6.66, 10.066], [7.209, 9.273, 7.47], [2.166, 7.961, 5.73], [4.181, 0.2, 12.785], [10.095, 8.699, 8.983], [8.802, 2.62, 15.253], [1.078, 0.036, 7.206], [4.611, 9.432, 7.313], [5.838, 8.989, 8.268], [5.655, 7.423, 8.656], [8.697, 2.463, 18.129], [0.68, 2.645, 18.275], [1.782, 4.272, 23.889], [5.93, 0.801, 20.236], [8.435, 7.766, 20.032], [4.221, 0.763, 23.939], [9.952, 0.727, 18.561], [8.422, 4.322, 19.948], [1.817, 2.525, 21.932], [5.084, 0.608, 16.476], [1.781, 0.772, 23.885], [7.034, 7.766, 23.89], [0.688, 0.804, 20.22], [5.659, 4.266, 22.416], [0.41, 4.268, 22.413], [8.327, 6.015, 23.513], [0.654, 4.267, 20.274], [7.326, 2.512, 19.812], [6.376, 3.278, 15.343], [2.006, 6.009, 19.861], [0.582, 6.055, 18.403], [4.224, 4.265, 23.94], [5.658, 0.764, 22.416], [9.472, 0.768, 23.941], [3.189, 4.256, 20.027], [1.819, 9.516, 21.931], [5.819, 6.006, 18.385], [9.474, 4.267, 23.939], [8.686, 9.592, 18.243], [0.706, 9.472, 18.372], [9.79, 2.519, 22.123], [5.902, 9.422, 18.413], [3.495, 2.474, 18.278], [8.325, 9.514, 23.515], [9.795, 9.52, 22.126], [4.542, 2.514, 22.126], [7.309, 9.527, 19.828], [3.378, 9.645, 18.111], [7.069, 6.017, 21.93], [9.793, 6.017, 22.12], [4.353, 4.543, 16.355], [4.621, 4.21, 18.494], [5.926, 7.724, 20.303], [9.907, 4.296, 18.64], [8.324, 2.516, 23.516], [4.544, 9.514, 22.123], [7.07, 9.511, 21.932], [7.033, 4.269, 23.886], [1.783, 7.765, 23.883], [4.675, 0.782, 18.546], [1.82, 6.013, 21.927], [9.916, 7.902, 18.654], [0.679, 7.779, 20.304], [4.544, 6.014, 22.123], [0.408, 0.77, 22.416], [3.205, 0.75, 20.059], [3.179, 7.774, 19.914], [5.908, 4.215, 20.224], [2.104, 9.538, 19.818], [2.109, 2.512, 19.802], [9.475, 7.765, 23.936], [8.445, 0.798, 20.028], [0.411, 7.766, 22.411], [5.662, 7.764, 22.416], [3.075, 6.014, 23.512], [3.074, 2.516, 23.514], [4.224, 7.764, 23.94], [7.194, 6.058, 19.83], [3.075, 9.513, 23.514], [7.067, 2.515, 21.933], [7.031, 0.765, 23.886], [4.66, 7.734, 18.507], [4.834, 4.182, 14.366], [7.965, 4.315, 14.571], [4.207, 7.565, 16.549], [7.214, 1.455, 16.298], [10.269, 8.726, 12.867], [10.287, 9.397, 14.963], [0.632, 2.514, 14.089], [2.017, 10.214, 14.361], [7.854, 6.189, 15.359], [6.893, 3.767, 11.272], [6.615, 1.461, 12.942], [9.8, 7.626, 16.492], [3.272, 5.898, 18.252], [6.049, 2.477, 18.229], [8.528, 6.162, 18.114], [0.209, 2.731, 15.969], [3.435, 5.732, 14.087], [1.748, 7.325, 15.074], [2.716, 5.807, 16.277], [3.694, 9.537, 15.868], [6.391, 4.807, 13.285], [10.364, 0.749, 16.494]]}, "run_times": ["melt and quench of 2 cells with the learned potential PET-MAD, 64 runs (166 atoms): 3,130 to 5,239 s each on 4 vCPUs (AMD EPYC, Intel Xeon).", "r²SCAN relaxation in VASP, 128 runs (166 atoms): 823 to 12,157 s each on 16 vCPUs (AMD EPYC, Intel Xeon).", "HSE06 single point in VASP, 4 runs (166 atoms): 1,653 to 2,322 s each on 16 vCPUs (AMD EPYC, Intel Xeon)."]}